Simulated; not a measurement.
{"material": "amorphous Si₃N₄", "defect": "Ge in place of Si", "method": "These results are calculated by density functional theory, in the hybrid HSE06 unless a key names another functional. The film is modelled by 6 periodic cells, with no surface, which were chosen from 32 for a low energy, a wide gap and few dangling bonds. First learned NEP potentials quenched them from the melt at about 20 K/ps and a chosen density, with springs against gas molecules, and the learned PET-MAD-S 1.6 annealed those. r²SCAN then aged each by keeping whichever of over 100 local disturbances lowered it, and r²SCAN+rVV10 relaxed it to zero stress. Plain r²SCAN then relaxed its atoms once more. Each site is a random Si atom of a cell. The film only relaxes about the defect, and isn't melted or annealed with it, so an impurity that was there during growth may be bonded otherwise. Our plane-wave PAW DFT code relaxed each charge at fixed volume and spin, first in r²SCAN (500 eV) from distorted starts and from the neighbouring charges' structures, and then in HSE06 (450 eV) from the best of those, at Γ. Spin–orbit coupling and zero-point motion are left out. Charged cells have Kumagai and Oba's correction, and vertical levels that of Gake et al., both in our own code, with the film's dielectric constants from perturbation theory in r²SCAN, at Γ in one to three of its cells.", "known_error": "In our tests, mostly on vacancies, H and main-group guests in oxides and nitrides, a site's thermodynamic level in HSE06 moved by 0.05 eV in VASP at the same structures (root mean square), by 0.2 in a cell four times as large, and by 0.2 with 60% more starts, which moved a mean of six sites by 0.1. Most hardly moved, and a few by 1 eV or more. Those starts moved HSE06's vertical levels by 0.4 eV, and formation energies in both HSE06 and r²SCAN by 0.2, apart from two sites in Si₃N₄. Where we compared them, HSE06's gaps of such cells lay from about 1.5 eV under measured ones (SiO₂ and AlN) to about 1 over (Nb₂O₅), so whether a level near an edge is in a real film's gap isn't settled.", "check_against_measurements": "We found no measured level of an identified defect in an amorphous nitride. In HSE06, eleven vertical levels in amorphous oxides were 0.9 eV from measured absorption, photoemission and detrapping energies (root mean square), which misses our bar of 0.6, though an absorption also has the attraction that these leave out. The error in a change was 1.2 eV, against 2.1 for predicting none. HSE06's thermodynamic levels in two silicate glasses failed against redox potentials in melts: under 80% of pairs were in order, and changes were worse than predicting none. A melt compensates each charge and these cells don't, and the errors follow the defect's charge, by about 1 eV for each unit.", "definitions": "A level is the Fermi level at which two relaxed charges are equal in energy, whatever barrier lies between them. A vertical level keeps the atoms of its first charge, and has no attraction between electron and hole. Each method's edges are its own highest filled and lowest empty levels of the same cell with nothing added. They can be tail states, and they and the film's own traps can lie on the miscoordinated atoms that a fast quench leaves. U is the level at which a charge gains an electron less that at which it loses one. It is given only at sites where every carrier is on or beside the defect, and the spin on the Ge changes in both steps with no bond between anions made or broken, so its mean needn't be the difference of the mean levels. A carrier counts as spread if under about half of it lies in a sphere of 15 atoms' volume. So small a cell can't hold a shallow, hydrogen-like state. A state with no unpaired electron is spin-restricted. Each method has its own state of each charge, which is the lowest that it found, except that one with a spread carrier has to be 0.7 eV lower to count, and one with a carrier trapped elsewhere 0.5 eV. Charges that weren't tried can be lower, as the film itself can trap further carriers. A bond is any contact within 0.45 Å of the covalent radii's sum that no third atom bridges at over 80°. Formation energies have the Fermi level at the method's own valence edge, and exchange atoms with Ge and Si. They leave out what the glass itself gained, where undoing the defect shows a gain. If the Ge held all the change, its formal valence would be the charge plus 4.", "charges_tried": ["+1", "0", "−1", "−2"], "sites": 6, "levels": [{"charges": "+1/0", "above_valence_edge_in_hse06_ev": {"mean": 0.33, "standard_deviation": 0.13, "sites": 6}, "below_conduction_edge_in_hse06_ev": {"mean": 3.87, "standard_deviation": 0.26, "sites": 6}, "above_valence_edge_by_site_in_hse06_ev": [0.2, 0.41, 0.52, 0.17, 0.32, 0.38], "above_valence_edge_where_all_carriers_are_on_or_beside_the_defect_in_hse06_ev": {"mean": 0.25, "standard_deviation": 0.11, "sites": 3}, "above_valence_edge_in_r2scan_ev": {"mean": -0.17, "standard_deviation": 0.13, "sites": 6}, "notes_on_hse06": ["At 3 of the 6 sites the spin changes on the atoms beside the Ge, and hardly on the Ge itself.", "At 3 of the 6 sites a carrier lies mainly on the film's atoms beyond the defect's first neighbours at charge +1, in a trap that the film has anyway or that the defect made."]}, {"charges": "0/−1", "above_valence_edge_in_hse06_ev": {"mean": 3.07, "standard_deviation": 0.26, "sites": 6}, "below_conduction_edge_in_hse06_ev": {"mean": 1.14, "standard_deviation": 0.19, "sites": 6}, "above_valence_edge_by_site_in_hse06_ev": [3.23, 3.44, 3.08, 2.68, 2.95, 3.02], "above_valence_edge_where_all_carriers_are_on_or_beside_the_defect_in_hse06_ev": {"mean": 2.95, "sites": 1}, "above_valence_edge_in_r2scan_ev": {"mean": 2.4, "standard_deviation": 0.38, "sites": 6}, "notes_on_hse06": ["At 5 of the 6 sites a carrier lies mainly on the film's atoms beyond the defect's first neighbours at charge −1, in a trap that the film has anyway or that the defect made."]}, {"charges": "−1/−2", "above_valence_edge_in_hse06_ev": {"mean": 2.83, "standard_deviation": 0.47, "sites": 6}, "below_conduction_edge_in_hse06_ev": {"mean": 1.38, "standard_deviation": 0.52, "sites": 6}, "above_valence_edge_by_site_in_hse06_ev": [2.98, 2.84, 3.27, 2.49, 2.08, 3.3], "above_valence_edge_where_all_carriers_are_on_or_beside_the_defect_in_hse06_ev": {"mean": 2.08, "sites": 1}, "above_valence_edge_in_r2scan_ev": {"mean": 2.2, "standard_deviation": 0.53, "sites": 6}, "notes_on_hse06": ["At 3 of the 6 sites a carrier lies mainly on the film's atoms beyond the defect's first neighbours at charge −1 and −2, in a trap that the film has anyway or that the defect made.", "At 2 of the 6 sites a carrier lies mainly on the film's atoms beyond the defect's first neighbours at charge −1, in a trap that the film has anyway or that the defect made."]}, {"charges": "0/−2", "above_valence_edge_in_hse06_ev": {"mean": 2.95, "standard_deviation": 0.31, "sites": 6}, "below_conduction_edge_in_hse06_ev": {"mean": 1.26, "standard_deviation": 0.32, "sites": 6}, "above_valence_edge_by_site_in_hse06_ev": [3.11, 3.14, 3.18, 2.58, 2.51, 3.16], "above_valence_edge_where_all_carriers_are_on_or_beside_the_defect_in_hse06_ev": {"mean": 2.92, "standard_deviation": 0.35, "sites": 3}, "above_valence_edge_in_r2scan_ev": {"mean": 2.3, "standard_deviation": 0.31, "sites": 6}, "notes_on_hse06": ["At 3 of the 6 sites a carrier lies mainly on the film's atoms beyond the defect's first neighbours at charge −2, in a trap that the film has anyway or that the defect made."]}], "vertical_levels": [{"from_charge": "+1", "to_charge": "0", "above_valence_edge_in_hse06_ev": {"mean": 1.18, "standard_deviation": 0.03, "sites": 3}, "below_conduction_edge_in_hse06_ev": {"mean": 2.98, "standard_deviation": 0.28, "sites": 3}, "above_valence_edge_by_site_in_hse06_ev": [1.15, null, null, 1.21, null, 1.18], "notes_on_hse06": ["At 3 of the 6 sites there is no value, as a carrier lay away from the defect, the orbital nearest the gap wasn't the defect's, the changed state wasn't found on it, or a calculation failed. The mean leaves such sites out."]}, {"from_charge": "0", "to_charge": "+1", "above_valence_edge_in_hse06_ev": {"mean": -0.28, "sites": 1}, "below_conduction_edge_in_hse06_ev": {"mean": 4.19, "sites": 1}, "above_valence_edge_by_site_in_hse06_ev": [null, null, null, null, null, -0.28], "notes_on_hse06": ["At 5 of the 6 sites there is no value, as a carrier lay away from the defect, the orbital nearest the gap wasn't the defect's, the changed state wasn't found on it, or a calculation failed. The mean leaves such sites out.", "At 1 of the 6 sites it lies within the valence band."]}, {"from_charge": "−1", "to_charge": "0", "above_valence_edge_in_hse06_ev": {"mean": 1.56, "sites": 1}, "below_conduction_edge_in_hse06_ev": {"mean": 2.55, "sites": 1}, "above_valence_edge_by_site_in_hse06_ev": [null, null, null, null, 1.56, null], "notes_on_hse06": ["At 5 of the 6 sites there is no value, as a carrier lay away from the defect, the orbital nearest the gap wasn't the defect's, the changed state wasn't found on it, or a calculation failed. The mean leaves such sites out."]}, {"from_charge": "−1", "to_charge": "−2", "above_valence_edge_in_hse06_ev": {"mean": 4.31, "sites": 1}, "below_conduction_edge_in_hse06_ev": {"mean": -0.2, "sites": 1}, "above_valence_edge_by_site_in_hse06_ev": [null, null, null, null, 4.31, null], "notes_on_hse06": ["At 5 of the 6 sites there is no value, as a carrier lay away from the defect, the orbital nearest the gap wasn't the defect's, the changed state wasn't found on it, or a calculation failed. The mean leaves such sites out.", "At 1 of the 6 sites it lies within the conduction band."]}, {"from_charge": "−2", "to_charge": "−1", "above_valence_edge_in_hse06_ev": {"mean": 0.87, "standard_deviation": 0.2, "sites": 2}, "below_conduction_edge_in_hse06_ev": {"mean": 3.42, "standard_deviation": 0.07, "sites": 2}, "above_valence_edge_by_site_in_hse06_ev": [null, 1.01, null, null, 0.73, null], "notes_on_hse06": ["At 4 of the 6 sites there is no value, as a carrier lay away from the defect, the orbital nearest the gap wasn't the defect's, the changed state wasn't found on it, or a calculation failed. The mean leaves such sites out."]}], "u_by_charge_in_hse06_ev": {"−1": {"mean": -0.87, "sites": 1}}, "states_in_hse06": [{"charge": "+1", "sites_by_where_its_carriers_lie": {"on or beside the defect": 3, "some trapped elsewhere in the film": 3}, "sites_where_it_is_the_lowest_of_the_charges_tried_somewhere_in_the_gap": 6, "sites_by_unpaired_electrons": {"1": 6}, "sites_by_element_with_most_spin": {"N": 6}, "the_guests_spin_and_bonds_are_of": "the 3 of these sites with no carrier elsewhere", "spin_on_the_added_Ge_where_the_state_has_unpaired_electrons": {"mean": 0.0, "standard_deviation": 0.0, "sites": 3}, "bonds_of_the_added_Ge": {"N": {"mean_number": 4.0, "mean_length_angstrom": 1.82}}, "formation_energy_in_r2scan_ev": {"mean": 2.83, "standard_deviation": 0.34, "sites": 6}}, {"charge": "0", "sites_where_it_is_the_lowest_of_the_charges_tried_somewhere_in_the_gap": 6, "sites_by_unpaired_electrons": {"0": 6}, "bonds_of_the_added_Ge": {"N": {"mean_number": 4.0, "mean_length_angstrom": 1.83}}, "formation_energy_in_r2scan_ev": {"mean": 2.65, "standard_deviation": 0.33, "sites": 6}}, {"charge": "−1", "sites_by_where_its_carriers_lie": {"some trapped elsewhere in the film": 5, "on or beside the defect": 1}, "sites_where_it_is_the_lowest_of_the_charges_tried_somewhere_in_the_gap": 2, "sites_by_unpaired_electrons": {"1": 6}, "sites_by_element_with_most_spin": {"Si": 5, "Ge": 1}, "the_guests_spin_and_bonds_are_of": "the 1 of these sites with no carrier elsewhere", "spin_on_the_added_Ge_where_the_state_has_unpaired_electrons": {"mean": 0.47, "sites": 1}, "bonds_of_the_added_Ge": {"N": {"mean_number": 4.0, "mean_length_angstrom": 1.98}}, "formation_energy_in_r2scan_ev": {"mean": 5.06, "standard_deviation": 0.61, "sites": 6}}, {"charge": "−2", "sites_by_where_its_carriers_lie": {"on or beside the defect": 3, "some trapped elsewhere in the film": 3}, "sites_where_it_is_the_lowest_of_the_charges_tried_somewhere_in_the_gap": 6, "sites_by_unpaired_electrons": {"0": 6}, "the_guests_spin_and_bonds_are_of": "the 3 of these sites with no carrier elsewhere", "bonds_of_the_added_Ge": {"N": {"mean_number": 3.3, "mean_length_angstrom": 1.92}, "Si": {"mean_number": 0.7, "mean_length_angstrom": 2.55}}, "formation_energy_in_r2scan_ev": {"mean": 7.26, "standard_deviation": 0.87, "sites": 6}}], "film": {"cells": 6, "atoms_in_a_cell": {"N": 64, "Si": 48}, "atoms_of_all_its_cells_by_number_of_bonds_in_r2scan": {"N": {"2": 9, "3": 355, "4": 20}, "Si": {"4": 277, "5": 11}}, "density_in_r2scan_rvv10_g_per_cm3": 3.07, "static_dielectric_constant_in_r2scan": 8.51, "electronic_dielectric_constant_in_r2scan": 4.21, "gap_in_hse06_ev": 4.21, "gap_in_r2scan_ev": 3.29, "cells_found_to_trap_one_hole_stably_with_nothing_added_in_hse06": "6 of 6", "level_of_that_hole_above_valence_edge_in_hse06_ev": {"mean": 0.37, "standard_deviation": 0.08, "sites": 6}, "cells_found_to_trap_one_electron_stably_with_nothing_added_in_hse06": "6 of 6", "level_of_that_electron_above_valence_edge_in_hse06_ev": {"mean": 3.05, "standard_deviation": 0.23, "sites": 6}}, "run_times": ["a batch of r²SCAN relaxations in our DFT code, 98 runs (112 atoms): 10 to 431 s each on 16 vCPUs (AMD EPYC).", "a batch of HSE06 relaxations in our DFT code, 38 runs (112 atoms): 22 to 409 s each on 16 vCPUs (AMD EPYC).", "a batch of HSE06 single points in our DFT code, 5 runs (112 atoms): 28 to 106 s each on 16 vCPUs (AMD EPYC)."]}